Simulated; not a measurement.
{"series": "Ions by the loss of Cl from M(CH2Ph)Cl3, in the gas", "what_changes": "the central atom, M", "about": "These values are gathered from the members' own records, and the series may have further members that aren't given here. A pair of members is compared in the methods that have both. The methods disagree on it if two put it in opposite orders, each by more than any stated margin, and it's otherwise too close to tell if one is within that margin. Signs are counted likewise. A percentage is null where the mean size is within the margin. Agreement between methods doesn't show that they're right.", "quantities": [{"quantity": "the threshold at 0 K of dissociative attachment, with the electron on what is lost, in eV", "methods_and_checks": ["A threshold is the least energy that an electron has to bring for the parts at rest, with no barrier or resonance calculated, and a negative one means that the step gives out energy. Single points in PySCF, in a triple-zeta basis with diffuse functions (quadruple zeta for CCSD(T)), on ωB97X-D3(BJ) structures, with a shared spin–orbit shift and, unless the value is vertical, zero-point energy. A member may never have been made. Each ion has the lowest form that any start reached. Other isomers weren't searched for, and may lie lower. Thresholds of attachment aren't checked against measurements."], "members": [{"member": "e⁻ + Ti(CH2Ph)Cl3 → Ti(CH2Ph)Cl2 + Cl⁻", "note": "Ti(CH2Ph)Cl2 has 1 further Ti–C contact at a bonding distance (2.29 Å).", "ωB97M-V": 0.13, "PBE0-D3(BJ)": 0.3, "r²SCAN-D4": 0.55, "B2GP-PLYP-D3(BJ)": 0.5}, {"member": "e⁻ + Zr(CH2Ph)Cl3 → Zr(CH2Ph)Cl2 + Cl⁻", "note": "Zr(CH2Ph)Cl3 has 1 further Zr–C contact at a bonding distance (2.49 Å). Zr(CH2Ph)Cl2 has 2 further Zr–C contacts at a bonding distance (2.38, 2.47 Å).", "ωB97M-V": 1.18, "PBE0-D3(BJ)": 1.17, "r²SCAN-D4": 1.18, "B2GP-PLYP-D3(BJ)": 1.33}, {"member": "e⁻ + Hf(CH2Ph)Cl3 → Hf(CH2Ph)Cl2 + Cl⁻", "note": "Hf(CH2Ph)Cl3 has 1 further Hf–C contact at a bonding distance (2.53 Å). Hf(CH2Ph)Cl2 has 2 further Hf–C contacts at a bonding distance (2.36, 2.43 Å).", "ωB97M-V": 1.54, "PBE0-D3(BJ)": 1.48, "r²SCAN-D4": 1.46, "B2GP-PLYP-D3(BJ)": 1.64}, {"member": "e⁻ + Si(CH2Ph)Cl3 → Si(CH2Ph)Cl2 + Cl⁻", "ωB97M-V": 1.28, "PBE0-D3(BJ)": 1.14, "r²SCAN-D4": 1.08, "B2GP-PLYP-D3(BJ)": 1.21}, {"member": "e⁻ + Ge(CH2Ph)Cl3 → Ge(CH2Ph)Cl2 + Cl⁻", "ωB97M-V": 0.38, "PBE0-D3(BJ)": 0.38, "r²SCAN-D4": 0.29, "B2GP-PLYP-D3(BJ)": 0.45}, {"member": "e⁻ + Sn(CH2Ph)Cl3 → Sn(CH2Ph)Cl2 + Cl⁻", "ωB97M-V": 0.1, "PBE0-D3(BJ)": 0.05, "r²SCAN-D4": -0.05, "B2GP-PLYP-D3(BJ)": 0.11}], "agreement": {"margin": 0.05, "all methods": {"on_each_member's_sign": {"agree": 5, "disagree": 0, "too_close_to_tell": 1}, "on_each_pair's_order": {"agree": 12, "disagree": 2, "too_close_to_tell": 1}}, "PBE0-D3(BJ) against ωB97M-V": {"on_each_member's_sign": {"agree": 5, "disagree": 0, "too_close_to_tell": 1}, "on_each_pair's_order": {"agree": 13, "disagree": 0, "too_close_to_tell": 2}, "mean_difference": -0.015, "mean_absolute_difference_as_percent_of_the_mean_size": 9.3, "mean_absolute_difference_in_changes_between_members_as_percent_of_their_mean_size": 15.5}, "r²SCAN-D4 against ωB97M-V": {"on_each_member's_sign": {"agree": 5, "disagree": 0, "too_close_to_tell": 1}, "on_each_pair's_order": {"agree": 12, "disagree": 2, "too_close_to_tell": 1}, "mean_difference": -0.0167, "mean_absolute_difference_as_percent_of_the_mean_size": 20.4, "mean_absolute_difference_in_changes_between_members_as_percent_of_their_mean_size": 31.1}, "B2GP-PLYP-D3(BJ) against ωB97M-V": {"on_each_member's_sign": {"agree": 6, "disagree": 0}, "on_each_pair's_order": {"agree": 12, "disagree": 1, "too_close_to_tell": 2}, "mean_difference": 0.105, "mean_absolute_difference_as_percent_of_the_mean_size": 16.7, "mean_absolute_difference_in_changes_between_members_as_percent_of_their_mean_size": 23.1}}}, {"quantity": "the threshold at 0 K of dissociative ionisation, in eV", "methods_and_checks": ["A threshold is the least energy that an electron has to bring for the parts at rest, with no barrier or resonance calculated, and a negative one means that the step gives out energy. Single points in PySCF, in a triple-zeta basis with diffuse functions (quadruple zeta for CCSD(T)), on ωB97X-D3(BJ) structures, with a shared spin–orbit shift and, unless the value is vertical, zero-point energy. A member may never have been made. Each ion has the lowest form that any start reached. Other isomers weren't searched for, and may lie lower. The check that follows covers only the members that are marked as within it. On 16 measured thresholds of dissociative ionisation (of halomethanes, three hydrides and three carbonyls), ωB97M-V is off by a mean of 0.25 eV (2.1%), which passes the limit of 3% that was set beforehand, as do its trends."], "members": [{"member": "e⁻ + Ti(CH2Ph)Cl3 → Ti(CH2Ph)Cl2⁺ (rearranged) + Cl + 2 e⁻", "note": "Ti(CH2Ph)Cl2⁺ has 5 new Ti–C contacts at a bonding distance (2.39, 2.45, 2.52 Å). So this value isn't comparable with an intact ion's.", "ωB97M-V": 10.56, "PBE0-D3(BJ)": 10.61, "r²SCAN-D4": 10.71, "B2GP-PLYP-D3(BJ)": 10.43}, {"member": "e⁻ + Zr(CH2Ph)Cl3 → Zr(CH2Ph)Cl2⁺ (rearranged) + Cl + 2 e⁻", "note": "Zr(CH2Ph)Cl3 has 1 further Zr–C contact at a bonding distance (2.49 Å). Zr(CH2Ph)Cl2⁺ has 4 new Zr–C contacts at a bonding distance (2.52, 2.55, 2.63 Å). So this value isn't comparable with an intact ion's.", "ωB97M-V": 10.63, "PBE0-D3(BJ)": 10.63, "r²SCAN-D4": 10.74, "B2GP-PLYP-D3(BJ)": 10.61}, {"member": "e⁻ + Hf(CH2Ph)Cl3 → Hf(CH2Ph)Cl2⁺ (rearranged) + Cl + 2 e⁻", "note": "Hf(CH2Ph)Cl3 has 1 further Hf–C contact at a bonding distance (2.53 Å). Hf(CH2Ph)Cl2⁺ has 4 new Hf–C contacts at a bonding distance (2.51, 2.53, 2.62 Å). So this value isn't comparable with an intact ion's.", "ωB97M-V": 10.72, "PBE0-D3(BJ)": 10.71, "r²SCAN-D4": 10.8, "B2GP-PLYP-D3(BJ)": 10.7}, {"member": "e⁻ + Si(CH2Ph)Cl3 → Si(CH2Ph)Cl2⁺ (rearranged) + Cl + 2 e⁻", "note": "Si(CH2Ph)Cl2⁺ has 1 new Si–C contact at a bonding distance (2.08 Å). So this value isn't comparable with an intact ion's.", "ωB97M-V": 11.49, "PBE0-D3(BJ)": 11.41, "r²SCAN-D4": 11.45, "B2GP-PLYP-D3(BJ)": 11.48}, {"member": "e⁻ + Ge(CH2Ph)Cl3 → Ge(CH2Ph)Cl2⁺ + Cl + 2 e⁻", "ωB97M-V": 11.29, "PBE0-D3(BJ)": 11.2, "r²SCAN-D4": 11.22, "B2GP-PLYP-D3(BJ)": 11.21}, {"member": "e⁻ + Sn(CH2Ph)Cl3 → Sn(CH2Ph)Cl2⁺ + Cl + 2 e⁻", "ωB97M-V": 11.18, "PBE0-D3(BJ)": 11.03, "r²SCAN-D4": 11.04, "B2GP-PLYP-D3(BJ)": 11.03}], "agreement": {"margin": 0.05, "all methods": {"on_each_member's_sign": {"agree": 6, "disagree": 0}, "on_each_pair's_order": {"agree": 14, "disagree": 0, "too_close_to_tell": 1}}, "PBE0-D3(BJ) against ωB97M-V": {"on_each_member's_sign": {"agree": 6, "disagree": 0}, "on_each_pair's_order": {"agree": 14, "disagree": 0, "too_close_to_tell": 1}, "mean_difference": -0.0467, "mean_absolute_difference_as_percent_of_the_mean_size": 0.6, "mean_absolute_difference_in_changes_between_members_as_percent_of_their_mean_size": 18.9}, "r²SCAN-D4 against ωB97M-V": {"on_each_member's_sign": {"agree": 6, "disagree": 0}, "on_each_pair's_order": {"agree": 14, "disagree": 0, "too_close_to_tell": 1}, "mean_difference": 0.015, "mean_absolute_difference_as_percent_of_the_mean_size": 0.9, "mean_absolute_difference_in_changes_between_members_as_percent_of_their_mean_size": 29.8}, "B2GP-PLYP-D3(BJ) against ωB97M-V": {"on_each_member's_sign": {"agree": 6, "disagree": 0}, "on_each_pair's_order": {"agree": 15, "disagree": 0}, "mean_difference": -0.0683, "mean_absolute_difference_as_percent_of_the_mean_size": 0.6, "mean_absolute_difference_in_changes_between_members_as_percent_of_their_mean_size": 15.4}}}, {"quantity": "the threshold at 0 K of dissociative attachment, with the electron on what remains, in eV", "methods_and_checks": ["A threshold is the least energy that an electron has to bring for the parts at rest, with no barrier or resonance calculated, and a negative one means that the step gives out energy. Single points in PySCF, in a triple-zeta basis with diffuse functions (quadruple zeta for CCSD(T)), on ωB97X-D3(BJ) structures, with a shared spin–orbit shift and, unless the value is vertical, zero-point energy. A member may never have been made. Each ion has the lowest form that any start reached. Other isomers weren't searched for, and may lie lower. Thresholds of attachment aren't checked against measurements."], "members": [{"member": "e⁻ + Ti(CH2Ph)Cl3 → Ti(CH2Ph)Cl2⁻ + Cl", "ωB97M-V": 2.19, "PBE0-D3(BJ)": 2.4, "r²SCAN-D4": 2.74, "B2GP-PLYP-D3(BJ)": 2.73}, {"member": "e⁻ + Zr(CH2Ph)Cl3 → Zr(CH2Ph)Cl2⁻ (rearranged) + Cl", "note": "Zr(CH2Ph)Cl3 has 1 further Zr–C contact at a bonding distance (2.49 Å). Zr(CH2Ph)Cl2⁻ has 4 new Zr–C contacts at a bonding distance (2.30, 2.37, 2.47, 2.54 Å). So this value isn't comparable with an intact ion's.", "ωB97M-V": 2.95, "PBE0-D3(BJ)": 2.94, "r²SCAN-D4": 3.05, "B2GP-PLYP-D3(BJ)": 2.88}, {"member": "e⁻ + Hf(CH2Ph)Cl3 → Hf(CH2Ph)Cl2⁻ (rearranged) + Cl", "note": "Hf(CH2Ph)Cl3 has 1 further Hf–C contact at a bonding distance (2.53 Å). Hf(CH2Ph)Cl2⁻ has 2 new Hf–C contacts at a bonding distance (2.32, 2.35 Å). So this value isn't comparable with an intact ion's.", "ωB97M-V": 3.36, "PBE0-D3(BJ)": 3.4, "r²SCAN-D4": 3.53, "B2GP-PLYP-D3(BJ)": 3.42}, {"member": "e⁻ + Si(CH2Ph)Cl3 → Si(CH2Ph)Cl2⁻ + Cl", "ωB97M-V": 2.34, "PBE0-D3(BJ)": 2.37, "r²SCAN-D4": 2.42, "B2GP-PLYP-D3(BJ)": 2.36}, {"member": "e⁻ + Ge(CH2Ph)Cl3 → Ge(CH2Ph)Cl2⁻ + Cl", "ωB97M-V": 0.85, "PBE0-D3(BJ)": 0.92, "r²SCAN-D4": 0.89, "B2GP-PLYP-D3(BJ)": 0.9}, {"member": "e⁻ + Sn(CH2Ph)Cl3 → Sn(CH2Ph)Cl2⁻ + Cl", "ωB97M-V": 0.39, "PBE0-D3(BJ)": 0.41, "r²SCAN-D4": 0.38, "B2GP-PLYP-D3(BJ)": 0.31}], "agreement": {"margin": 0.05, "all methods": {"on_each_member's_sign": {"agree": 6, "disagree": 0}, "on_each_pair's_order": {"agree": 14, "disagree": 1}}, "PBE0-D3(BJ) against ωB97M-V": {"on_each_member's_sign": {"agree": 6, "disagree": 0}, "on_each_pair's_order": {"agree": 14, "disagree": 0, "too_close_to_tell": 1}, "mean_difference": 0.06, "mean_absolute_difference_as_percent_of_the_mean_size": 3.1, "mean_absolute_difference_in_changes_between_members_as_percent_of_their_mean_size": 5.9}, "r²SCAN-D4 against ωB97M-V": {"on_each_member's_sign": {"agree": 6, "disagree": 0}, "on_each_pair's_order": {"agree": 14, "disagree": 1}, "mean_difference": 0.155, "mean_absolute_difference_as_percent_of_the_mean_size": 7.9, "mean_absolute_difference_in_changes_between_members_as_percent_of_their_mean_size": 15.1}, "B2GP-PLYP-D3(BJ) against ωB97M-V": {"on_each_member's_sign": {"agree": 6, "disagree": 0}, "on_each_pair's_order": {"agree": 14, "disagree": 1}, "mean_difference": 0.0867, "mean_absolute_difference_as_percent_of_the_mean_size": 6.8, "mean_absolute_difference_in_changes_between_members_as_percent_of_their_mean_size": 16.5}}}]}